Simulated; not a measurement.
{"formula": "AgVO3", "space_group": "Cm", "property": "point defect", "of": {"defect": "interstitial Ag"}, "method": {"name": "HSE06 supercell at one k-point, with the atoms held where r²SCAN left them after a search in PBEsol, and corrected for its size", "program": "VASP 6.6.1, with our DFT code for the band gap and the permittivities, and pydefect 0.10.1 for the correction", "known_error": "This sort of defect wasn't checked systematically, but donors' levels deeper than 0.1 eV were 0.3 eV from measured ones on average, and anion vacancies' 0.5 eV."}, "notes": ["Charges from +3 to −1 were calculated, in a supercell of 80 atoms whose images lie 10.5 Å apart. There, at one mean-value k-point, away from Γ, VASP relaxed eleven defect structures with PBEsol, and then, with r²SCAN, the best at each charge that the defect held. A relaxation stops, often at its first step in the second functional, once it is predicted to gain under 4 meV more in the first or 8 meV in the second, and that gain is counted. One that runs out of steps may have up to 50 meV left. The size correction (after Kumagai and Oba) uses a static permittivity of 11 to 22 by axis.", "Where Ag has a partly filled d or f shell, its levels are less sure, since its structures and spins come from semilocal functionals, and a hybrid too can misplace such a shell.", "Each charge's spin was chosen at a k-point that splits degenerate levels, and in PBEsol unless another came close there, so a higher one may be the true one. Only its likeliest places were calculated, so a lower one may have been missed. Only the nearest neighbours are listed, so longer bonds may be left out.", "In such a compound of V, HSE06's gap may be too wide as well as too narrow, and the levels' depths err with it.", "The remaining notes are on the crystal's structure and ground state.", "r²SCAN puts Cu's and Ag's filled d levels too high, so such a compound's gap is typically 0.8 to 1.5 eV too narrow, and can close."], "caution": "Some of these results are doubtful; see the notes after them.", "values": {"host_band_gap_eV": 2.85, "stable_charges": [1, 0], "further_charges_may_be_stable": true, "transition_levels": [{"charges": "+1/0", "above_valence_band_eV": 2.22, "below_conduction_band_eV": 0.63}]}, "structure": {"cell": {"a": 18.106, "b": 3.553, "c": 8.012, "beta": 104.64}, "sites": [["Ag", "2a", 0, 0, 0], ["Ag", "2a", 0.0988, 0, 0.7311], ["Ag", "2a", 0.2973, 0, 0.9079], ["Ag", "2a", 0.5508, 0, 0.3697], ["V", "2a", 0.2294, 0, 0.4303], ["V", "2a", 0.4205, 0, 0.6383], ["V", "2a", 0.6772, 0, 0.0944], ["V", "2a", 0.8719, 0, 0.3021], ["O", "2a", 0.1428, 0, 0.4645], ["O", "2a", 0.2005, 0, 0.1529], ["O", "2a", 0.2894, 0, 0.6247], ["O", "2a", 0.3601, 0, 0.3651], ["O", "2a", 0.4279, 0, 0.8517], ["O", "2a", 0.5129, 0, 0.6302], ["O", "2a", 0.5852, 0, 0.104], ["O", "2a", 0.6712, 0, 0.8814], ["O", "2a", 0.7389, 0, 0.3607], ["O", "2a", 0.8126, 0, 0.1024], ["O", "2a", 0.8989, 0, 0.575], ["O", "2a", 0.9587, 0, 0.27]], "relaxed_in": "r²SCAN", "starting_structure": "a calculated one from the Materials Project"}, "ground_state": {"method": "r²SCAN", "program": "our DFT code", "energy_above_hull_meV_per_atom": 0, "magnetic_order": "none"}, "notes_on_the_results": {"notes": ["VASP then ran HSE06 on two of the defect's structures and on the perfect cell, with the atoms held. Those are the states that were stable in r²SCAN or might become so, with any other spin that lay lowest in PBEsol but that neither of the two could hold, and the hybrid hasn't tested any other charge. The valence-band top is the perfect cell's highest level, moved by r²SCAN's step from its k-point to the true top, and the gap of 2.9 eV is HSE06's by our DFT code.", "As the Fermi level rises through the gap, the defect's charge goes from +1 to 0. (+1/0) lies 2.22 eV above the valence-band top and 0.63 eV below the conduction-band bottom. No negative state was found to be stable in the gap (but no starting structure put a second electron into the first one's distortion).", "Counting from the valence-band top, the study from r²SCAN's energies, in the same gap, has (+1/0) at 2.58 eV. That study's energy at a charge of 0 isn't plain r²SCAN's, whose self-interaction tends to spread a carrier. The trapped electron's energy is taken from its orbital, as calculated in the same structure without that carrier. Not all of that study's levels are settled.", "At a charge of +1, it has 4 O at 2.21 to 2.46 Å, and one Ag atom has moved 1.4 Å away from it. At a charge of 0, with one unpaired electron and 56% of the atoms' spin on one V, it has 5 O at 2.21 to 2.68 Å, and one Ag atom has moved 1.4 Å away from it.", "At a charge of 0, HSE06 leaves a force of 1.4 eV/Å, net of any in the perfect cell, on an atom, so that state might gain up to some tenths of an eV by relaxing."]}, "run_times": {"this_property": ["Our DFT code, r²SCAN single point (20 atoms, 60 k-points): 25 s on 4 vCPUs (AMD EPYC).", "Our DFT code, HSE06 single point with band energies (20 atoms, 60 k-points, bands at 4 k-points): 3.6 min on 16 vCPUs (AMD EPYC).", "Our DFT code, r²SCAN single point with band energies (20 atoms, 96 k-points, bands at 4 k-points): 27 s on 4 vCPUs (AMD EPYC).", "Our DFT code, r²SCAN DFPT Γ-point phonons, permittivity and Born charges with their ground state (20 atoms, 80 k-points, further k-points of its own for the field's response): 7 s on one H100 GPU.", "pydefect, finite-size charge corrections, 16 runs: 2 to 4 s each on 4 vCPUs, summing to 41 s.", "Its runs, timed or not, include those on the perfect crystal, and the semilocal search for the defect's structures."]}}